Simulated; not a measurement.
{"formula": "Y12MgCo6", "space_group": "Im-3", "property": "magnetic moments under pressure", "method": {"name": "r²SCAN, from cells of slightly less and more volume with the shape and atoms relaxed, at 0 K", "program": "dft", "known_error": "In our tests of r²SCAN on three strongly magnetic metals, the net moment's fall with pressure was within 12% of the measured one in two of them, but three times too small in YFe₂, and in 29 crystals whose d ln m/d ln V was 1 or more, another meta-GGA found no magnetic order in half, and typically differed by a factor of two in the rest."}, "notes": ["The remaining notes are on the crystal's structure and ground state.", "r²SCAN puts the magnetic metals Cr, Fe and Co too low in energy beside many of their compounds, so one that has been made can seem unstable, most of all where that element is among its competing phases.", "r²SCAN can give a metal moments that are too large, or that the real one lacks, and can choose the wrong order."], "structure": {"cell": {"a": 9.804}, "sites": [["Y", "24g", 0, 0.1916, 0.3053], ["Mg", "2a", 0, 0, 0], ["Co", "12e", 0.1108, 0, 0.5]], "relaxed_in": "r²SCAN", "starting_structure": "a calculated one from the Alexandria database"}, "values": {"log_moment_slope_with_log_volume": 3.5, "hydrostatic_bulk_modulus_GPa": 43.9}, "ground_state": {"method": "r²SCAN", "program": "dft", "energy_above_hull_meV_per_atom": 26, "magnetic_order": "ferrimagnetic"}, "notes_on_the_results": {"notes": ["With 2% less and more volume (steps of 0.02 in ln V), and the shape and atoms relaxed, in the same magnetic order, the pressure changes by +0.90 and −0.85 GPa, which is a bulk modulus of 43.9 GPa.", "The integral of the spin density's size, which is 0.66 μB per atom, changes by −7.72% when squeezed and by +6.28% when stretched, so d ln m/d ln V is 3.50."]}, "run_times": {"this_property": ["r²SCAN relaxation in a fixed cell, 3 runs (19 atoms, 6×6×6 k-mesh, spin-polarised): from 41 s (2 steps) to 43 s (3 steps) on 16 vCPUs (AMD EPYC), summing to 2.1 min."]}}